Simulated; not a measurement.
{"formula": "C7H8ClNO", "space_group": "P2_1/c", "property": "refractive index and optical absorption", "method": {"name": "r²SCAN+rVV10 by independent particles, moved to HSE06's gap, without excitons, local fields, phonons or spin–orbit coupling", "program": "dft", "known_error": "In our tests on three crystals of molecules or rare-gas atoms the refractive index was 6 to 9% too high, partly because their relaxed cells are denser than the measured ones."}, "notes": ["Local fields, which are strong in a molecule or a molecular ion, would lower the index most along its bonds, and can halve the birefringence, though they hardly changed a carbonate's.", "The onsets rest on HSE06's gap, which is too narrow in such crystals, and leave out excitons, which lower a real edge and so take back much of that error, or reverse it. In our two tests, that gap lay 0.3 and 0.4 eV above the measured edge of absorption.", "Coordinates of k are in the reciprocal axes of the conventional cell.", "The remaining notes are on the crystal's structure and ground state.", "In a crystal of molecules, the gap in r²SCAN+rVV10 was typically 35 to 45% narrower than by G₀W₀ in our tests."], "structure": {"cell": {"a": 8.291, "b": 6.751, "c": 13.052, "beta": 103.61}, "sites": [["C", "4e", 0.003, 0.1396, 0.3851], ["C", "4e", 0.1874, 0.1295, 0.4206], ["C", "4e", 0.2158, 0.0896, 0.232], ["C", "4e", 0.2881, 0.1198, 0.3387], ["C", "4e", 0.3164, 0.0755, 0.1617], ["C", "4e", 0.4456, 0.6226, 0.201], ["C", "4e", 0.4601, 0.1355, 0.3724], ["H", "4e", 0.0379, 0.7238, 0.1876], ["H", "4e", 0.043, 0.4876, 0.1308], ["H", "4e", 0.0483, 0.7003, 0.0519], ["H", "4e", 0.0825, 0.0766, 0.2019], ["H", "4e", 0.2712, 0.0462, 0.0781], ["H", "4e", 0.3118, 0.6329, 0.1823], ["H", "4e", 0.438, 0.5906, 0.3545], ["H", "4e", 0.4804, 0.6596, 0.0455], ["O", "4e", 0.2591, 0.121, 0.5132], ["N", "4e", 0.4811, 0.0948, 0.1969], ["Cl", "4e", 0.2268, 0.6144, 0.4033]], "relaxed_in": "r²SCAN+rVV10", "starting_structure": "a measured one from the Crystallography Open Database"}, "values": {"refractive_index_at_long_wavelengths": 1.76, "electronic_permittivity": 3.09, "refractive_index_at_589_nm": 1.81, "refractive_index_at_589_nm_by_polarisation": {"along b": 1.61, "perpendicular to the bc plane": 1.88, "along c": 1.92}, "birefringence_at_long_wavelengths": 0.29, "birefringence_at_589_nm": 0.316, "abbe_number": 19, "onset_of_direct_absorption_at_1_per_μm_eV": 3.52, "onset_above_band_gap_eV": 0.06, "onset_of_direct_absorption_at_10_per_μm_eV": 3.7, "direct_absorption_at_589_nm_per_μm": 0, "efficiency_of_an_ideal_solar_cell_0.5_μm_thick_by_direct_absorption_percent": 1.2}, "ground_state": {"method": "r²SCAN+rVV10", "program": "dft", "energy_above_hull_meV_per_atom": 220, "magnetic_order": "none"}, "notes_on_the_results": {"notes": ["Every transition is moved up by 0.92 eV, which makes the least direct gap 3.47 eV, as in HSE06. That is also its band gap, to within 0.02 eV.", "The transition across r²SCAN+rVV10's least direct gap, at the zone-boundary point k = (0.5, 0, 0), is forbidden or nearly so: its Kane energy 2|p|²/m is under 0.01 eV. The first transition at that point whose mean Kane energy is 1 eV or more lies 1.99 eV higher.", "The polarisations' onsets lie close together: their spread, from where one reaches 1 per μm to where all do, is 0.05 eV.", "Up to 10 eV, the mean ε₂, smoothed by 0.1 eV, has 6 peaks, of which the lowest in energy and the most prominent are 1.5 at 3.9 eV, 2.8 at 5.6 eV, 2.1 at 6.7 eV and 2.1 at 8.4 eV.", "The remaining notes are on the crystal's structure and ground state.", "Its volume ends 8% smaller than in the measured structure from which it began. The calculation leaves out thermal and zero-point expansion."]}, "run_times": {"this_property": ["HSE06 single point with band energies (72 atoms, 18 k-points, bands at 8 k-points): 51 s on 32 vCPUs (Intel Xeon).", "r²SCAN+rVV10 single point with independent-particle optics (72 atoms, 24 k-points, 281 bands, k·p interpolation between the k-points): 58 s on 16 vCPUs (Intel Xeon).", "r²SCAN+rVV10 single point with independent-particle optics (72 atoms, 24 k-points, 1 k-point for the optics, 101 empty bands): 28 s on 16 vCPUs (Intel Xeon).", "Together these used 50 vCPU-minutes."]}}